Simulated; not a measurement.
{"formula": "ZrAuIn", "space_group": "F-43m", "property": "refractive index and optical absorption", "method": {"name": "r²SCAN by independent particles, moved to HSE06's gap, without excitons, local fields, phonons or spin–orbit coupling", "program": "dft", "known_error": "In our tests on 54 crystals with direct gaps over 1.2 eV, it missed the refractive index measured below the gap by 3% on average, while Abbe numbers were about a quarter too high, and absorption near the edge was often only half the measured."}, "notes": ["The remaining notes are on the crystal's structure and ground state.", "In an intermetallic compound, boride, carbide or silicide of a transition metal, the gap in r²SCAN can be too wide as well as too narrow.", "With spin–orbit coupling a gap in r²SCAN is usually too narrow, so it needn't be nearer the real one than the gap without."], "caution": "Some of these results are doubtful; see the notes after them.", "structure": {"cell": {"a": 6.467}, "sites": [["Zr", "4a", 0, 0, 0], ["Au", "4c", 0.25, 0.25, 0.25], ["In", "4b", 0.5, 0.5, 0.5]], "relaxed_in": "r²SCAN", "starting_structure": "a calculated one from the Materials Project"}, "values": {"refractive_index_at_long_wavelengths": 4.5, "electronic_permittivity": 20.2, "refractive_index_at_589_nm": 5.08, "abbe_number": null, "onset_of_direct_absorption_at_1_per_μm_eV": 0.89, "onset_above_band_gap_eV": 0.21, "onset_of_direct_absorption_at_10_per_μm_eV": 1.27, "direct_absorption_at_589_nm_per_μm": 51, "efficiency_of_an_ideal_solar_cell_0.5_μm_thick_by_direct_absorption_percent": 19.3}, "ground_state": {"method": "r²SCAN", "program": "dft", "energy_above_hull_meV_per_atom": 0, "magnetic_order": "none"}, "notes_on_the_results": {"notes": ["Every transition is moved up by 0.12 eV, which makes the least direct gap 0.89 eV, as in HSE06. The band gap in HSE06 is 0.68 eV, and without phonons nothing is absorbed between the two.", "The transition across r²SCAN's least direct gap, at X, is allowed: its Kane energy 2|p|²/m is 1.70 eV, as a mean over polarisations. That is summed over the 2 transitions within about 0.03 eV of the lowest.", "Up to 8 eV, the mean ε₂, smoothed, has peaks of 29 at 2.3 eV, 13 at 5.3 eV, 8.6 at 6.0 eV and 5.8 at 7.6 eV.", "Light of 589 nm lies above the direct gap, so the index there is the real part of a complex one, which we haven't tested and which can change fast with the wavelength. The index doesn't rise from 656 nm to 486, where it is 5.73 and 3.82, so it has no Abbe number.", "Sunlight (AM1.5G) offers 61.0 mA/cm² above the band gap of 0.68 eV, of which a film 500 nm thick on a mirror, with no reflection at its front, absorbs 51.9 by direct transitions. With only the radiative loss of a perfect absorber with that gap, a film's efficiency would be 19.3%.", "Spin–orbit coupling, which is left out, narrows the band gap by 0.10 eV, but hardly changes the least direct one.", "The onsets share the error of HSE06's gap. In our tests on 27 semiconductors to which it gave under 1 eV, HSE06 missed the measured gap by 0.2 eV on average."]}, "run_times": {"this_property": ["HSE06 single point with band energies (3 atoms, 6×6×6 k-mesh, bands at 1 k-point): 16 s on 16 vCPUs (AMD EPYC).", "r²SCAN single point with independent-particle optics, 2 runs (3 atoms, 8×8×8 k-mesh): 8 s (1 k-point for the optics, 11 empty bands) and 18 s (19 empty bands) on 4 vCPUs (AMD EPYC).", "Together these used 6.0 vCPU-minutes."]}}